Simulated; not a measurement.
{"formula": "CoGa", "space_group": "C2/m", "property": "magnetocrystalline anisotropy and orbital moments", "method": {"name": "r²SCAN with spin–orbit coupling, in the projected form, by second variation, summed by tetrahedra, without the spins' canting", "program": "dft", "known_error": "On 20 ferromagnetic metals in our tests, given their measured structures and orders, it had the measured easy direction for 16 and the anisotropy constant within a factor of two for 10, but another order can reverse its sign. r²SCAN has no unique form for spins that can tilt. On 60 random magnets with small cells, in the DFT code but with smearing, older PAW data and coarser k-meshes, the spin–orbit part in its multicollinear form, which we trust less, differed from the projected form's by a median of 21%, and had the other sign for 6."}, "notes": ["These values belong to the calculated collinear order, which may well not be the real one, and another order would have others.", "The anisotropy is for 0 K, and includes the dipolar energy. We haven't tested the orbital moments against measurements.", "The remaining notes are on the crystal's structure and ground state.", "r²SCAN puts the magnetic metals Cr, Fe and Co too low in energy beside many of their compounds, so one that has been made can seem unstable, most of all where that element is among its competing phases.", "r²SCAN can give a metal moments that are too large, or that the real one lacks, and can choose the wrong order."], "structure": {"cell": {"a": 16.642, "b": 2.931, "c": 3.994, "beta": 100.94}, "sites": [["Co", "4i", 0.0594, 0, 0.2909], ["Co", "4i", 0.1887, 0, 0.8875], ["Ga", "4i", 0.3195, 0, 0.6171], ["Ga", "4i", 0.4374, 0, 0.206]], "relaxed_in": "r²SCAN", "starting_structure": "a calculated one from the Alexandria database"}, "values": {"anisotropy_constant_MJ_per_m3": 0.0074, "anisotropy_energy_meV_per_magnetic_atom": 0.0011, "hard_axis": "[0.11 0 1]", "direction_is_clear_of_the_k_point_error": false, "orbital_moments_μB": {"spins along [3 0 −4]": {"Co1": 0.031, "Co2": 0.06}, "spins along b": {"Co1": 0.027, "Co2": 0.062}}}, "ground_state": {"method": "r²SCAN", "program": "dft", "energy_above_hull_meV_per_atom": 53, "magnetic_order": "antiferromagnetic"}, "notes_on_the_results": {"notes": ["In the calculated order, spins are parallel out to 2.53 Å, and opposed in all of the Co1–Co1 pairs at 2.75 Å and in none at 2.82 Å. An element's sites are numbered as they come in the structure. The real crystal's pattern can be another.", "Spin–orbit coupling is added to the collinear state by second variation. In r²SCAN the spin moments within atomic spheres are Co1 ±0.72, Co2 ±1.34 μB.", "The easiest direction comes out as [3 0 −4]. Spins along b cost 0.0011 meV per magnetic atom more, and along [0.11 0 1], the hardest, 0.0445. The barrier between the first two is K = 0.0074 MJ/m³, to within about 0.0086 from the k-points and how they are summed. K is too near its error, so which direction is easier isn't settled.", "In meV per magnetic atom, the energy along b less that along [3 0 −4] is made of +0.0037 from spin–orbit coupling in second variation with smearing, +0.0017 from removing the smearing and −0.0043 from the dipolar fields between the atoms (without a sample's shape). Half the change in each element's spin–orbit energy is Co +0.0067, Ga −0.0032. That splits what two elements cause together equally between them, and would add up to the first part if second order were exact.", "Orbital moments are means over a site's atoms, projected on orthogonalised (Löwdin) atomic orbitals, in second variation, and positive where parallel to the atom's spin.", "The dipolar part is summed over the spin density of the run without spin–orbit coupling. It leaves out each atom's field on itself, taking an atom to be all the points that lie nearest to it.", "In its projected form, r²SCAN sees the spin density only along the direction that is being tested, so a tilt of the spins away from that direction has no exchange field. Symmetry lets the spins cant when they lie along some of these directions. The projected form leaves out the energy of that canting, which can exceed the whole anisotropy, and reverse its sign.", "The finest k-mesh has 1,800 points. The directions' energies are summed on it by tetrahedra, which have no smearing but converge more slowly with the k-mesh. The density, the spin and orbital moments and the elements' shares have a Gaussian smearing of 0.1 eV. The PAW data and the cutoff, of 561 eV, are the defaults of the DFT code.", "The remaining notes are on the crystal's structure and ground state.", "The crystal lies 53 meV per atom above another structure of this formula, a measured one (COD 1540151) in space group Pm-3m."]}, "run_times": {"this_property": ["r²SCAN single point (16 atoms, 225 k-points, spin-polarised): 26 s on 8 vCPUs (Intel Xeon).", "NumPy and SciPy, dipolar sum over the spin density: 5 s on 8 vCPUs (Intel Xeon).", "r²SCAN single point with force-theorem magnetic anisotropy, continued from the converged state (16 atoms, 225 k-points, 1,800-point k-mesh for the non-self-consistent bands, spin-polarised): 7.8 min on 8 vCPUs (Intel Xeon).", "Together these used 67 vCPU-minutes."]}}